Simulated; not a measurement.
{"formula": "Na3Ca2OsO6", "space_group": "C2/m", "property": "band gap and magnetic moments under pressure", "method": {"name": "r²SCAN, from cells of slightly less and more volume with the shape and atoms relaxed, at 0 K", "program": "dft", "known_error": "In our tests of r²SCAN on nine mostly stiff crystals without moments, the gap's dE/d ln V was on average 1.0 eV from the measured one and its dE/dP 7 meV per GPa, though a soft crystal's error per GPa can be many times that, and those tests say nothing of a magnet's slopes."}, "notes": ["The slopes leave out spin–orbit coupling, which can change them.", "The remaining notes are on the crystal's structure and ground state.", "With spin–orbit coupling a gap in r²SCAN is usually too narrow, so it needn't be nearer the real one than the gap without.", "The magnetic orders were compared without spin–orbit coupling, which is strong on Os, and can change which is lowest.", "r²SCAN can choose the wrong magnetic order, or give one to a crystal that really has none."], "caution": "Some of these results are doubtful; see the notes after them.", "values": {"gap_slope_with_pressure_meV_per_GPa": -8.6, "gap_slope_with_log_volume_eV": 0.71, "least_direct_gap_slope_with_log_volume_eV": 1.09, "log_moment_slope_with_log_volume": 0.01, "hydrostatic_bulk_modulus_GPa": 82.4}, "structure": {"cell": {"a": 5.676, "b": 9.835, "c": 5.746, "beta": 109.42}, "sites": [["Na", "2a", 0, 0, 0], ["Na", "4g", 0, 0.3402, 0], ["Ca", "4h", 0, 0.1671, 0.5], ["Os", "2d", 0, 0.5, 0.5], ["O", "4i", 0.2779, 0, 0.7066], ["O", "8j", 0.2159, 0.3548, 0.7135]], "relaxed_in": "r²SCAN", "starting_structure": "a calculated one from the Alexandria database"}, "ground_state": {"method": "r²SCAN", "program": "dft", "energy_above_hull_meV_per_atom": 0, "band_gap_eV": 1.66, "band_gap_with_spin_orbit_eV": 1.44, "magnetic_order": "antiferromagnetic"}, "notes_on_the_results": {"notes": ["With 2% less and more volume (steps of 0.02 in ln V), and the shape and atoms relaxed, in the same magnetic order, the pressure changes by +1.71 and −1.58 GPa, which is a bulk modulus of 82.4 GPa. Each 1% of volume changes a by 0.25%, b by 0.29% and c by 0.41%, and the angles too.", "The r²SCAN gap changes by −14 meV when squeezed and by +14 meV when stretched, so dE/d ln V is 0.71 eV and dE/dP is −8.6 meV per GPa.", "The least direct gap changes by −22 meV when squeezed and by +21 meV when stretched, so its dE/d ln V is 1.09 eV and its dE/dP is −13.2 meV per GPa.", "The integral of the spin density's size, which is 0.26 μB per atom, changes by −0.03% when squeezed and by +0.02% when stretched, so d ln m/d ln V is 0.01.", "A slope of under 1 eV in the volume is within the method's error, so even its sign is unsure.", "The remaining notes are on the crystal's structure and ground state.", "Without a U, the gap in r²SCAN of a compound with moments on an open d shell can be several times too narrow."]}, "run_times": {"this_property": ["r²SCAN relaxation in a fixed cell, 7 runs (24 atoms, 147 k-points, spin-polarised): from 31 s (2 steps) to 2.8 min (4 steps) on 16 vCPUs (Intel Xeon), summing to 6.9 min.", "r²SCAN single point with band energies, 3 runs (24 atoms, 147 k-points, bands at 26 k-points, spin-polarised): 10 to 28 s each on 16 vCPUs, summing to 50 s.", "Together these used 2.1 vCPU-hours."]}}